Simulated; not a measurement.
{"film": "amorphous In–Zn oxide (In:Zn = 5:1)", "defect": "one added F", "series": "Added F atoms in amorphous In–Zn oxide (In:Zn = 5:1), from site to site", "method": "Plane-wave PAW DFT in our DFT code, at the one k-point (¼, ¼, ¼) and at the film's own fixed lattice. r²SCAN found the structures, with the middle of a smooth cutoff at 330 eV in the searches and then at 540 eV. HSE06, DD-PBE0 and HISS are single points at those structures, at 510 eV. DD-PBE0 has 1/ε∞ = 0.244 of exact exchange, by the film's calculated ε∞, and HISS is a double range-separated hybrid. An even number of electrons was relaxed without spin, and then tested for a lower magnetic state in r²SCAN, but not in the hybrids. \"HSE06, relaxed\" is no single point, but has each structure converged again in HSE06. At each charge DFT relaxed starting structures about the site. Where a first round of those gave a form of the wanted sort, with an even number of electrons, a learned potential proposed more. The lowest form of that sort was taken, which needn't be the lowest in the cell. Where hops were searched, it then settled, step by step, into any lower minimum that it reaches with its charge kept, either over less than 0.2 eV or, if that minimum is no hop away, by a way no higher than its lowest hop. The film wasn't annealed about it. Only the ion F⁻ was searched, between the film's atoms or in the place of an O that it pushes out. The first starts lay within about 3.5 Å of the chosen O, and were followed wherever they relaxed to. A formation energy has the Fermi level at the same method's conduction edge, counts F from ½F₂ at rest, and has Kumagai and Oba's correction for a charge's images. The edges are from a 2×2×2 mesh through Γ. Electrons that spread over more than a quarter of the atoms are the band's, and give no value. Atoms' charges and spins, lengths and harmonic wavenumbers are r²SCAN's, the last with all but the defect's own atoms held. A free energy adds the ideal gases, those atoms' modes and an O₂'s spin states, less the chosen O's three modes for each O of the film that those atoms include or replace, and no other change in the film's vibrations or edges. To see whether the glass itself had relaxed, each of r²SCAN's forms was undone and relaxed, which can miss a gain. A form one hop away wasn't, and may include one. It's the end of a hop that was recorded, and others may end lower. In, Ga and Zn count as bonded to O, F or N within 2.65, 2.35 and 2.5 Å, and to Cl within 0.35 more. Two anions are bonded within 2.1 Å, or 2.3 with Cl. A metal's count of O leaves out an added O₂. Its bond to O is broken or made if it passes that length by 0.15 Å on both sides. Coordinates are in Å from the middle of the defect's anions, or from the O that has most of a lone hole, as are a form's distances to the chosen site and to other forms. The film's change leaves out any atom that is added or taken out, with its bonds.", "film's_making": "The film is modelled by 7 cubic, periodic and stoichiometric cells of 174 atoms, with no surface and no hydrogen of their own. A learned potential cooled each from a melt, at 30 K/ps from 1,900 to 700 K, at no pressure. Most compositions were cooled more slowly, but those like this one then tend to crystallise. 1 more of this film's cells was dropped for beginning to crystallise. r²SCAN relaxed the cells to zero pressure, though a cube keeps a shear stress of about 1 GPa, and aged them: it put a vacancy (neutral, and +2) or a proton at each O, or a hydride beside each metal atom, relaxed, undid that and relaxed again, and kept any form that was over 0.04 eV lower with no O–O or metal–metal bond. A wider search can still find lower ones. A sputtered or ALD film isn't made so, and its structure may differ.", "known_errors": "At 30 sites of ten such defects in three compositions, r²SCAN's search was repeated with up to twice the starts and other random shakes. Of their 55 forms, 51 kept their energy within 0.05 eV. The other four differed by 0.3 to 0.5 eV (20 to 35% of r²SCAN's mean gap), two each way, so a search can miss a lower form. In cells four times as large, relaxed again in r²SCAN at the lower cutoff and with no new search, 55 formation energies moved by 0.13 eV, and 39 levels by 0.12 (root mean squares; both about 9% of that gap). Those of charged added O, of two holes and of two trapped electrons moved by up to 0.5. At the same structures, 16 r²SCAN levels differed in VASP by 0.04 eV, and 47 formation energies by 0.08 (root mean squares; 3 and 6% of that gap).", "lab_check": "No energy or level of this defect in an amorphous film was compared with a measurement, so those and their trends with composition are unchecked. In crystals, the enthalpies of making ZnF₂ and GaF₃ from their metals' oxides and F₂, with O₂ given off, were compared with measured ones, at 298 K and with r²SCAN's harmonic modes. HSE06's were 2.5% off (0.05 eV for each F; a root mean square), within our bar of 0.2 eV, r²SCAN's and DD-PBE0's 3%, and HISS's 6%. HSE06's gap of amorphous InGaZnO₄ is 21% under measured ones, and DD-PBE0's and HISS's are 8 to 9% over.", "cell": {"atoms": "In60 Zn12 O102", "side_Å": 13.24, "film's_density_g/cm³": 6.63}, "site": "cell 6, site 158, an O that was chosen at random, apart from its cell's others", "cell's_gap_eV": {"r²SCAN": 1.03, "HSE06": 2.03, "DD-PBE0": 2.66, "HISS": 2.93, "HSE06, relaxed": 2.12}, "calculated_static_permittivity_in_the_correction": 15.4, "charges": [{"charge": "−1", "starting_structures": "54", "it_is": "a fluoride ion", "its_anions": [{"atom": "F", "its_metals_(and_how_many_O_each_has)": "In at 2.11 Å (5 O), In at 2.12 Å (5 O)", "Bader_charge_e": -0.8}], "from_the_chosen_site_Å": 5.59, "film's_change": {"furthest_move": "O by 0.49 Å"}, "atoms_within_3.5_Å_xyz": "F 0.00 0.00 0.00; In 0.86 -1.80 0.67; In -0.39 0.35 -2.05; O 1.00 -0.37 2.37; O -2.38 0.77 -1.09; O -1.18 -2.44 0.46; O 0.35 2.17 -1.69; O 2.77 -0.91 0.24; O -2.46 0.09 1.61; In -0.68 0.74 2.77; In -2.92 -1.07 -0.15; O 1.64 -0.09 -2.69; O -0.61 -1.66 -2.61; Zn 2.72 0.54 1.62; O -1.01 2.54 1.93; In -2.62 2.03 0.71; O 1.23 -3.00 -1.12", "its_own_atoms'_wavenumbers_cm⁻¹": [471, 272, 185], "formation_energy_eV": {"r²SCAN": -2.94, "HSE06": -2.9, "DD-PBE0": -3.18, "HISS": -3.67, "HSE06, relaxed": -2.93}, "of_which_the_images'_correction_in_r²SCAN_eV": 0.09, "to_add_for_a_free_energy_eV": {"against": "1 bar of F₂", "100 °C": 0.33, "250 °C": 0.45}}], "note_on_the_runs": "A run of rough relaxations has up to four, with the time of all and the steps of the longest.", "run_times": ["rough r²SCAN relaxations of a search, in our DFT code, 16 runs (174 to 175 atoms): 69 to 840 s each on 4 vCPUs (AMD EPYC, Intel Xeon).", "relaxations with a learned potential, and not DFT (175 atoms): 6 s on one shared H100.", "r²SCAN relaxation and single point, in our DFT code, 2 runs (174 to 175 atoms): 300 to 376 s each on 8 vCPUs (Intel Xeon).", "single points in HSE06, DD-PBE0, HISS, with the search for lower states, in our DFT code, 2 runs (174 to 175 atoms): 39 to 47 s each on one H100.", "HSE06 relaxation and single point, in our DFT code, 2 runs (174 to 175 atoms): 23 to 28 s each on one H100.", "r²SCAN force constants by finite differences, in our DFT code, 2 runs (174 to 175 atoms): 295 to 438 s each on 8 vCPUs (Intel Xeon).", "the molecule F₂ in each method, with its modes, in our DFT code (2 atoms): 262 s on 8 vCPUs (AMD EPYC 9755).", "rough r²SCAN relaxations of a search, in our DFT code (174 atoms): 41 s on 8 vCPUs (AMD EPYC).", "single points in r²SCAN, HSE06, DD-PBE0, HISS, with the search for lower states, in our DFT code (174 atoms): 137 s on one H100.", "single points in HSE06, with the search for lower states, in our DFT code (174 atoms): 40 s on one H100."]}